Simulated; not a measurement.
{"formula": "Li2CrCl4", "space_group": "C2/m", "property": "orbital make-up of the electronic states", "method": {"name": "r²SCAN+U (U = 1 eV on Cr), with Löwdin's projections of the states", "program": "our DFT code", "known_error": "In our tests on eleven compounds of Cr to Ni, VASP's U, which acts on other orbitals than our DFT code's, gave the d states 1 to 9 points more of the valence edge, in one made the lowest empty state another band's, and moved the d states' centre up by up to 0.4 eV and the anion's p down by up to 0.6 in the five where those were compared, while another choice of orbitals often changes a share by 10 to 60% of itself."}, "notes": ["Our DFT code projects the states on free atoms' orbitals, made orthogonal by Löwdin's method, and our own script averages over energy, so counts and shares are approximate.", "A shell's centre is the mean energy of the middle 80% of its filled states, over all its element's atoms, and its marks are the means around their 10% and 90% points. Its count includes its share of the bonds, so a formally empty shell has one too.", "Energies are from the valence-band top, and states are counted down to −17 eV. A shell may have gaps between its marks, so its centre is a mean and needn't be a level. Weight in a distant band can pull a mark far out, and the centre too.", "The U lowers the filled states of the shell that it acts on and raises the empty ones, so these figures depend on its size.", "The shares of the highest filled and the lowest empty state are means over any states that are degenerate with them. Those within 0.3 eV can differ, since a flatter band nearby can outweigh that state.", "The rest of the states lies in shells that aren't named, such as most elements' outer s, or in no orbital, as between the atoms. Most metals' empty p shells aren't projected on, so their neighbours' counts and shares take in part of that weight.", "The remaining notes are on the crystal's structure and ground state.", "In our tests on five chlorides and bromides, the gap in r²SCAN with a U was up to 1.5 eV too narrow.", "r²SCAN+U can choose the wrong magnetic order, or give one to a crystal that really has none."], "caution": "The crystal's structure or ground state is in some doubt; see the notes after the results.", "values": {"filled_shells": {"Cr 3d": {"electrons_per_atom": 4.6, "centre_eV": -2.01, "lower_mark_eV": -4.9, "upper_mark_eV": -0.3}, "Cl 3p": {"electrons_per_atom": 5.6, "centre_eV": -3.99, "lower_mark_eV": -5.3, "upper_mark_eV": -2.9}}, "shares_within_0.3_eV_of_the_valence_band_top_percent": {"Cr 3d": 70, "Cl 3p": 25, "the rest": 4}, "shares_within_0.3_eV_of_the_conduction_band_bottom_percent": {"Cr 3d": 71, "Cl 3p": 24, "the rest": 5}, "shares_of_the_highest_filled_state_percent": {"Cr 3d": 68, "Cl 3p": 28, "the rest": 4}, "shares_of_the_lowest_empty_state_percent": {"Cr 3d": 72, "Cl 3p": 21, "the rest": 7}}, "structure": {"cell": {"a": 7.393, "b": 10.086, "c": 3.727, "beta": 93.33}, "sites": [["Li", "4e", 0.25, 0.25, 0], ["Cr", "2c", 0, 0, 0.5], ["Cl", "4h", 0, 0.2396, 0.5], ["Cl", "4i", 0.2427, 0, 0.9558]], "relaxed_in": "r²SCAN+U (U = 1 eV on Cr)", "starting_structure": "a calculated one from the Materials Project"}, "ground_state": {"method": "r²SCAN+U", "program": "our DFT code", "energy_above_hull_meV_per_atom": 7, "magnetic_order": "antiferromagnetic"}, "notes_on_the_results": {"notes": ["The remaining notes are on the crystal's structure and ground state.", "The crystal lies 7 meV per atom above another structure of this formula, one from the Materials Project in space group C2/c.", "The electrons with a U may settle in several states, and this is the lowest that a search found in this cell."]}, "run_times": {"this_property": ["Our DFT code, r²SCAN+U single point with density of states (14 atoms, 5×5×5 k-mesh, 11×11×11 k-mesh for the density of states, spin-polarised): 50 s on 16 vCPUs (AMD EPYC)."]}}